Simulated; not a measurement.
{"formula": "C8H16HgN6S2", "space_group": "C2/c", "property": "refractive index and optical absorption", "method": {"name": "r²SCAN+rVV10 by independent particles, moved to HSE06's gap, without excitons, local fields, phonons or spin–orbit coupling", "program": "dft", "known_error": "In our tests on three crystals of molecules or rare-gas atoms the refractive index was 6 to 9% too high, partly because their relaxed cells are denser than the measured ones."}, "notes": ["Local fields, which are strong in a molecule or a molecular ion, would lower the index most along its bonds, and can halve the birefringence. If p, d or f levels of Hg form a band edge, spin–orbit coupling mixes them, which can brighten a weak or forbidden transition, though not one that parity forbids, and can shrink the spread between polarisations.", "The onsets rest on HSE06's gap, which is too narrow in such crystals, and leave out excitons, which lower a real edge and so take back much of that error, or reverse it. In our two tests, that gap lay 0.3 and 0.4 eV above the measured edge of absorption.", "The remaining notes are on the crystal's structure and ground state.", "In a crystal of molecules, the gap in r²SCAN+rVV10 was typically 35 to 45% narrower than by G₀W₀ in our tests."], "caution": "Some of these results are doubtful; see the notes after them.", "structure": {"cell": {"a": 18.158, "b": 7.309, "c": 13.881, "beta": 127.93}, "sites": [["Hg", "4e", 0, 0.2383, 0.25], ["C", "8f", 0.0822, 0.2918, 0.1976], ["C", "8f", 0.1288, 0.2207, 0.6569], ["C", "8f", 0.1597, 0.1008, 0.8437], ["C", "8f", 0.1809, 0.5002, 0.9907], ["N", "8f", 0.1014, 0.176, 0.7329], ["N", "8f", 0.1324, 0.3064, 0.1731], ["N", "8f", 0.2504, 0.4112, 0.1061], ["H", "8f", 0.032, 0.1616, 0.6913], ["H", "8f", 0.0665, 0.2638, 0.568], ["H", "8f", 0.1128, 0.4649, 0.9656], ["H", "8f", 0.1593, 0.1022, 0.645], ["H", "8f", 0.1848, 0.4534, 0.9194], ["H", "8f", 0.179, 0.3332, 0.6964], ["H", "8f", 0.1898, 0.3512, 0.4989], ["H", "8f", 0.2257, 0.3582, 0.1493], ["S", "8f", 0.1184, 0.0259, 0.9204]], "relaxed_in": "r²SCAN+rVV10", "starting_structure": "a measured one from the Crystallography Open Database"}, "values": {"refractive_index_at_long_wavelengths": 1.73, "electronic_permittivity": 2.99, "refractive_index_at_589_nm": 1.77, "refractive_index_at_589_nm_by_polarisation": {"along b": 1.68, "perpendicular to the ab plane": 1.75, "along a": 1.87}, "birefringence_at_long_wavelengths": 0.182, "birefringence_at_589_nm": 0.191, "abbe_number": 28, "onset_of_direct_absorption_at_1_per_μm_eV": 4.79, "onset_above_band_gap_eV": 0.01, "onset_of_direct_absorption_at_10_per_μm_eV": 5.02, "direct_absorption_at_589_nm_per_μm": 0, "efficiency_of_an_ideal_solar_cell_0.5_μm_thick_by_direct_absorption_percent": 0.0}, "ground_state": {"method": "r²SCAN+rVV10", "program": "dft", "energy_above_hull_meV_per_atom": 192, "magnetic_order": "none"}, "notes_on_the_results": {"notes": ["Every transition is moved up by 0.91 eV, which makes the least direct gap 4.78 eV, as in HSE06. That is also its band gap.", "The transition across r²SCAN+rVV10's least direct gap, at Γ, is weak: its Kane energy 2|p|²/m is 0.62 eV, as a mean over polarisations. The first transition at that point whose mean Kane energy is 1 eV or more lies 0.23 eV higher.", "Some polarisation reaches 1 per μm at 4.78 eV, and at 5.03 eV all of them do, a spread of 0.24 eV. The first polarisation lies at 62° from a and the last at 18° from c, 84° apart.", "Up to 12 eV, the mean ε₂, smoothed by 0.1 eV, has peaks of 3.3 at 5.4 eV, 3.7 at 6.0 eV, 2.5 at 8.4 eV and 2.6 at 10.0 eV.", "Spin–orbit coupling, which is left out, narrows the least direct gap by 0.06 eV, and may move the onsets by as much.", "The remaining notes are on the crystal's structure and ground state.", "Its volume ends 6% smaller than in the measured structure from which it began. The calculation leaves out thermal and zero-point expansion."]}, "run_times": {"this_property": ["HSE06 single point with band energies (66 atoms, 12 k-points, bands at 4 k-points): 44 s on 32 vCPUs (Intel Xeon).", "r²SCAN+rVV10 single point with independent-particle optics (66 atoms, 24 k-points, 279 bands, k·p interpolation between the k-points): 33 s on 16 vCPUs (AMD EPYC).", "r²SCAN+rVV10 single point with independent-particle optics (66 atoms, 24 k-points, 1 k-point for the optics, 103 empty bands): 71 s on 16 vCPUs (Intel Xeon).", "Together these used 51 vCPU-minutes."]}}